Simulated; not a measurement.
{"formula": "Hf4GaP", "space_group": "P4/mcc", "property": "optical response and colour of a metal", "method": {"name": "r²SCAN", "program": "dft", "known_error": "In our tests on 21 metals, its reflectance near 633 nm missed the measured one by 4 percentage points in the median, but by 19 to 28 in copper, TiN and AuAl₂, and in an earlier test by 38 in VN."}, "notes": ["The spectrum is that of independent particles, without local fields or spin–orbit coupling. The free electrons' damping isn't calculated, but taken as 0.1 eV. The transitions between bands are smeared by 0.1 eV, and their lifetimes, which would smooth peaks and dips, are left out.", "A reflectance is a flat surface's at normal incidence, and the colour is that of its mirror reflection in daylight. They and ε are means over polarisations. The film is free-standing and has that mean ε, and the sunlight is AM1.5G. The sphere is far smaller than the wavelength, and a value for a range is a mean over photon energy.", "The lowest plasmon is taken as the first energy at which ε₁ rises through zero with an ε₂ under 2, or under 5 if that zero is sharp. The strongest peak of energy loss can lie far higher. Over 8 eV ε₁ often grazes zero, so the plasmon can be many eV wide, and another zero could have counted. Its energy hasn't been tested against measurement."], "values": {"unscreened_plasma_energy_of_free_electrons_eV": 3.36, "least_unscreened_plasma_energy_over_polarisations_eV": 2.51, "polarisation_of_plasmon_and_onset": "along c", "lowest_plasmon_eV": 18.67, "interband_onset_eV": null, "reflectance_percent": {"450 nm": 48, "550 nm": 50, "633 nm": 52, "650 nm": 52}, "permittivity_at_633_nm": {"ε1": 3.1, "ε2": 19}, "interband_ε2": {"0.5 eV": 57, "0.75 eV": 36, "1 eV": 27, "1.25 eV": 24, "1.5 eV": 22, "2 eV": 18, "3 eV": 14, "5 eV": 9.4}, "colour_CIELAB": {"L*": 76, "a*": 1, "b*": 2, "C*": 2}, "sunlight_absorbed_by_an_opaque_piece_percent": 45, "daylight_through_a_10_nm_film_percent": 25, "width_of_hyperbolic_range_eV": 0.0, "absorption_of_a_small_sphere_in_water_um2_per_um3": {"400 to 700 nm": 15, "700 to 1350 nm": 4.9}, "mean_interband_ε2_from_800_to_2500_nm": 31}, "structure": {"cell": {"a": 6.514, "c": 5.243}, "sites": [["Hf", "8m", 0.1619, 0.3491, 0], ["Ga", "2a", 0, 0, 0.25], ["P", "2c", 0.5, 0.5, 0.25]], "relaxed_in": "r²SCAN", "starting_structure": "a calculated one, made by putting other elements into a structure from the Materials Project or the Crystallography Open Database and relaxing it with the learned potential PET-OMat"}, "ground_state": {"method": "r²SCAN", "program": "dft", "energy_above_hull_meV_per_atom": 30, "magnetic_order": "none"}, "notes_on_the_results": {"notes": ["The free electrons' plasma energy is 3.36 eV (2.5 across c and 4.6 along c). The plasmon is given for light polarised along c, where the crystal conducts best. That polarisation's ε₁ first rises through zero at 2.35 eV, but with an ε₂ of 14 that is too damped to count as a plasmon. The lowest zero that is sharp, or has little loss, is the plasmon at 18.67 eV.", "Up to 8 eV, the mean ε₂ of the transitions between bands has a local peak of 10 at 7.1 eV. For light polarised along c, the ε₂ of the transitions between bands is already over 1 at 0.3 eV, the lowest energy that is looked at, so no onset is given. A clear window, in which it stays under 1 just above the plasmon, is looked for only where the plasmon lies under 5 eV.", "At 633 nm, by axis, ε is 6.4 + 21i across c and −3.5 + 15i along c. Depending on the polarisation, it reflects 50% across c and 54% along c, a contrast of 4 points.", "The absorption of a small sphere of it in water has no strong, clear peak between 0.5 and 5 eV, but rises to 48 μm² per μm³ by 5 eV. The sphere's plasmon needs ε₁ near −3.5 and a small ε₂.", "From 0.57 eV to 2.35 eV, ε₁ is negative for one polarisation and positive for another, and that is the widest of several such stretches. But to count as hyperbolic it has to be larger in size than ε₂ in both, and no such range is 0.05 eV wide. Within that stretch it comes nearest at 1.35 eV, where ε is 11 + 23i across c and −14 + 29i along c.", "The remaining notes are on the crystal's structure and ground state.", "The crystal lies 30 meV per atom above another structure of this formula, one built by analogy with a form of Hf₄GaGe, in space group I422."]}, "run_times": {"this_property": ["r²SCAN single point with independent-particle optics (12 atoms, 300 k-points, 150-point k-mesh for the optics, 228 bands, k·p interpolation between the k-points): 4.8 min on 4 vCPUs (Intel Xeon)."]}}